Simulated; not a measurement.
{"material": "amorphous Si₆₂Ba₃₈ oxide", "nominal_atomic_percent": {"Ba": 14.5, "O": 61.83, "Si": 23.66}, "how_its_cells_were_made": "The learned potential PET-MAD-S 1.6 cooled 6 melts of about 101 atoms (starting temperature 3800 to 4400 K) at 85 to 96 K/ps, with its pressure corrected to DFT's, to 45% of their starting temperature, and then to 300 K in a few ps. VASP, in r²SCAN+rVV10 without spin, then relaxed each glass's atoms and volume at 0 K. Springs kept the hot anions from pairing. So fast a quench leaves more disorder than a real glass has, and the composition may really crystallise or unmix.", "cell": "Number 6 of 6. One cell's values scatter about the glass's.", "atoms_in_the_cell": {"Ba": 14, "O": 62, "Si": 24}, "structure": {"method": "A learned potential's quench, last relaxed in r²SCAN+rVV10 by our DFT code.", "cubic_cell_side_angstrom": 11.603, "positions_angstrom": {"Ba": [[8.86, 0.42, 0.76], [0.9, 0.24, 6.39], [2.13, 11.47, 1.78], [11.25, 3.85, 0.89], [5.71, 9.5, 10.8], [0.23, 8.43, 10.0], [9.22, 2.09, 4.88], [0.8, 7.83, 5.27], [7.31, 10.03, 3.81], [4.47, 2.69, 10.64], [3.5, 4.36, 2.4], [8.87, 7.19, 7.92], [6.37, 0.68, 7.73], [6.01, 4.57, 6.14]], "O": [[9.3, 8.43, 10.31], [9.73, 11.4, 3.23], [8.39, 8.91, 6.16], [6.78, 2.68, 9.66], [4.64, 5.41, 8.49], [4.11, 9.57, 1.17], [2.73, 3.1, 4.85], [2.7, 0.64, 8.05], [6.3, 3.09, 1.85], [8.06, 9.61, 0.86], [9.04, 2.75, 1.98], [0.39, 7.08, 2.49], [4.92, 5.79, 4.18], [8.36, 0.12, 9.62], [9.38, 3.48, 9.34], [5.67, 6.08, 1.72], [0.42, 5.89, 10.98], [2.66, 8.14, 2.92], [7.37, 6.94, 3.61], [0.86, 4.84, 5.54], [3.23, 7.53, 7.57], [7.84, 2.93, 7.21], [10.58, 10.19, 5.46], [11.01, 11.35, 10.01], [2.51, 4.23, 11.47], [3.89, 10.28, 3.68], [7.9, 4.9, 0.94], [11.47, 3.69, 7.7], [4.75, 2.42, 6.52], [5.32, 8.25, 3.15], [5.81, 5.38, 10.84], [7.27, 5.07, 8.67], [5.59, 10.85, 5.66], [10.3, 1.3, 8.05], [1.16, 9.0, 0.76], [6.25, 7.47, 9.09], [3.21, 9.74, 6.2], [9.74, 7.48, 1.11], [2.14, 5.08, 7.81], [0.15, 2.3, 5.02], [5.03, 2.25, 3.94], [9.85, 6.18, 3.44], [8.42, 11.59, 6.08], [3.29, 0.59, 5.15], [0.73, 10.43, 3.69], [11.46, 6.42, 7.39], [1.05, 3.93, 3.04], [0.1, 1.11, 0.6], [8.46, 5.68, 5.75], [1.12, 9.17, 7.54], [6.55, 0.53, 2.42], [2.77, 6.54, 9.96], [4.57, 0.16, 9.97], [10.21, 8.79, 3.39], [9.91, 10.3, 7.91], [1.94, 0.21, 10.52], [0.15, 2.31, 9.92], [7.34, 7.31, 0.08], [2.46, 6.58, 0.93], [3.22, 9.79, 9.02], [4.16, 1.71, 1.53], [7.84, 4.39, 3.58]], "Si": [[0.43, 0.85, 10.67], [4.01, 9.04, 2.64], [10.7, 2.74, 8.74], [6.72, 5.91, 0.49], [9.21, 10.24, 6.4], [3.97, 2.08, 5.19], [5.79, 6.71, 3.24], [8.44, 5.83, 4.19], [3.12, 11.46, 9.34], [10.41, 7.42, 2.55], [8.67, 8.3, 0.16], [1.64, 7.79, 1.66], [4.09, 10.74, 5.24], [9.76, 11.56, 8.93], [5.5, 1.72, 2.42], [3.17, 6.15, 8.44], [7.81, 3.45, 8.73], [1.99, 5.72, 11.18], [7.79, 3.72, 2.07], [1.12, 3.49, 4.58], [2.7, 9.09, 7.62], [10.75, 10.33, 3.81], [6.01, 5.93, 9.3], [0.62, 5.04, 7.16]]}}, "density": {"method": "The volume that VASP's r²SCAN+rVV10 gave after the learned potential's quench.", "known_error": "It was 4% from the measured density (root mean square) in 45 oxide glasses and dense films.", "g_per_cm3": 3.82}, "thermal_conductivity": {"method": "Calculated by the harmonic theory of Allen and Feldman, in r²SCAN+rVV10 without spin, by our plane-wave PAW DFT code. That relaxed the cell's atoms again at its volume, to 0.003 eV/Å, and found its force constants by perturbation theory, at 500 eV and Γ. They were interpolated to 4×4×4 wavevectors, with the long-ranged forces of the Born charges. A mode's diffusivity sums its couplings to the others by the heat flux, and we gave that sum's delta function a Gaussian's standard deviation of 1.2 meV, which is four spacings of the lower half of the modes. The modes have Bose–Einstein statistics, and the structure is frozen at every temperature. Anharmonicity, the long free paths of sound waves, any electrons' heat and a film's interfaces are left out.", "known_error": "It usually reads low, and it failed its check on films. For about 55 bulk oxide glasses at room temperature, it gave a median 0.8 of the measured value, and 0.65 to 1.1 for eight in ten. About a quarter of those were measured as diffusivities, which we multiplied by our own heat capacities. For 19 oxide and nitride films the median was 0.8 too, but that range was 0.5 to 1.6, and it predicted the changes between one laboratory's films no better than assuming none. In–Zn and In–Ga–Zn oxides read 0.45 to 0.75, and no oxide of Hf or Zr could be checked. Other temperatures are nearly unchecked, and the cold values can be much lower still, as Si₃N₄'s was at 100 K.", "at_300_k_w_per_m_k": 0.538, "along_x_y_and_z_at_300_k_w_per_m_k": [0.556, 0.538, 0.521], "by_temperature_w_per_m_k": {"100 K": 0.308, "150 K": 0.395, "200 K": 0.457, "250 K": 0.503, "300 K": 0.538, "400 K": 0.588, "500 K": 0.62, "600 K": 0.64}}, "dielectric_response": {"method": "Perturbation theory in r²SCAN+rVV10 by our DFT code, on a shifted 2×2×2 mesh, with the ions' part from the harmonic modes at Γ. One soft mode can dominate that part in a cell.", "known_error": "These weren't themselves checked against measurements. In 356 oxide cells both constants were a median 2% above those of a method in VASP, whose static constant erred by about 25% against measured oxides. That one was 1.6 to 1.8 times too high for five of nine films with much La or Zr, and only 0.4 to 0.6 of the four highest measured constants, those of Nb₂O₅, SrTa₂O₆, LaLuO₃ and a bismuth borate.", "electronic_dielectric_constant": 2.67, "static_dielectric_constant": 8.29, "mean_born_charges_e": {"Ba": 2.62, "O": -1.79, "Si": 3.1}}, "run_times": ["r²SCAN+rVV10 relaxation, perturbation theory with a field and Allen–Feldman sums in our DFT code (100 atoms): 528 s on 16 vCPUs (AMD EPYC)."]}